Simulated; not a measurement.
{"subject": "A step of wet etching: the Si–O bond of Si(CH=CH₂)(OH)₂–OSiH₃, attacked in water by H₃O⁺ (hydrolysis), with 3 further water molecules", "context": "The cluster is a free molecule that stands for one site of a low-k film or a silane's monolayer, with no lattice to hold it. The etchant is met in acid baths. Clusters and etchants are crossed systematically, so this needn't be a workable etch, and one step's rate isn't a film's etch rate.", "cluster_smiles": "C=C[Si:1](O)(O)[O:2][SiH3]", "etchant_smiles": "[OH3+:3]", "numbered_atoms": "1 is the centre, 2 leaves it, and 3 or an atom like it attacks. Protons on N, O, S and halogens are free to move, so the names are of the starting forms.", "total_charge": 1, "method": {"search": "A learned potential (OrbMol-v2), with a correction for the solvent that we fitted to DFT, searched at random for the complexes, intermediates and saddles, with protons passing directly or by way of the other molecules. It kept only paths on which the named etchant breaks the named bond, though a water may bind the centre too, and which leave the cluster's other bonds whole. So an attack by another of the molecules, on another bond or on a capping group may be faster. Most of that search ran on a quicker network that we taught to copy the potential, which then refined the lowest. All structures are closed shells, so no path by way of radicals, or of the solid's own electrons and holes, was searched.", "structures_and_vibrations": "B3LYP-D4 in PySCF, in a C-PCM continuum of water with SMD's radii (but at least 2 Å for metals), then converged the lowest candidates, followed each saddle downhill to both its ends by relaxations in short steps, and gave the vibrations, by differences of its forces. Its basis is def2-SVP on H to F, and def2-TZVP on heavier atoms without the main groups' f functions, with diffuse functions on N, chalcogens and halogens. Every structure, vibration and energy here is from DFT or beyond. ", "energies": "Final energies are single points by PySCF, in the def2-TZVPD basis with density fitting, in SMD's continuum of water at 25 °C, with SMD18's radii for Br and I and at least 2 Å for each metal. Elements past Kr have def2's scalar-relativistic core potentials, and there is no other relativity, no spin–orbit coupling and no counterpoise correction. The second continuum is C-PCM, with 1.2 times the van der Waals radii (1.32 Å for H, and at least 2.4 Å for metals) and no surface tensions. The values in a vacuum are on the same structures. There most ions with two or more negative charges don't bind their last electrons, which only the basis holds in. CCSD(T) is a composite estimate of its basis limit in a vacuum, with ωB97M-V's solvation energy added: Hartree–Fock in quadruple zeta, MP2's correlation extrapolated from triple and quadruple zeta (both by PySCF), and Psi4's DLPNO-CCSD(T) less its local MP2 in triple zeta, with its normal cut-offs, but for a tight one on pairs and looser ones on triples. The bases are jun-cc-pV(n+d)Z for H, B to F and Al to Cl, cc-pwCVnZ for the d block, and aug-cc-pwCVnZ less its highest diffuse shell for the heavier p block, with core potentials from Cu on. The d block's outer cores and the heavier p block's d shells are correlated, and other cores are frozen. On 14 small reactions of ours, the local approximation was 0.014 eV (0.6% of their mean size) from canonical CCSD(T) on average, and at most 0.04 eV (3%), and bound every complex a little too weakly.", "charges_and_bond_orders": "Charges, Wiberg's bond orders (both in intrinsic atomic orbitals) and frontier levels are ωB97M-V's in SMD. Atoms are numbered by their lines in that point's own structure, and angles are in degrees.", "free_energies": "A free energy adds to each method's energy the zero-point and thermal terms of a rigid rotor and harmonic oscillator, with Grimme's free-rotor entropy for soft modes, at 1 mol/L. Each state is the lowest arrangement that was found for it, with no symmetry number or entropy of conformers, so values are for one bond. Changes of conformer and of hydrogen bonds, the moves of protons away from an intermediate's centre or within the reactants' and products' complexes, and a metal's uptake of water are all taken to be fast.", "barriers_and_rates": "The barrier is the largest rise in free energy along the path, from the separate reactants, their complex, or any intermediate that is reached before that rise's top. B3LYP-D4, with estimated thermal terms, judges which minima off the path are so reached. But where such a minimum seemed deep enough to raise the barrier, and its way in lay within about 30 kJ/mol of that top, ωB97M-V at 25 °C settles it for all methods. Every method's barrier is along the path that is lowest by ωB97M-V, which needn't be its own lowest. Rates are Eyring's, with no tunnelling or recrossing. The continuum is that of pure water at 25 °C at every temperature, which is a rough stand-in for a hot or concentrated bath, and its own entropy is counted in the energy. Bringing molecules together costs a gas's entropy here, so a barrier from the separate reactants probably grows too fast with temperature, by roughly 15 kJ/mol in 100 K, and these rates give no reliable activation energy."}, "known_errors": "These calculations missed their check against measurements, in every method. On 31 measured rates of molecules in water, ωB97M-V's barriers are 13 kJ/mol (17%) off on average, which is over a hundredfold in rate. It orders 49 of 53 clearly different pairs of molecules' rates rightly, but its differences are about as far off as the measured ones are large. Against 19 etch rates of Si, Ge and their compounds, each taken as one site's barrier, it's 27 kJ/mol (30%) off, and orders only 16 of 21 clear pairs rightly, so it doesn't predict selectivities. Its 22 activation energies are 30 kJ/mol (51%) too low on average. No molecule tested an oxidation, fluoride's attack on Si, or any bond of Si or Ge but Si–O, and nothing tested HfO₂, ZrO₂, a low-k film or any III–V compound but AlN. For Si–O bonds, ωB97M-V's barriers are 13 kJ/mol (19%) too high on average for four methylsiloxanes with H₃O⁺ and OH⁻, but 30 (30%) too low against six etch rates of silica. H₃O⁺ has to stay beside the bond, and one of its own few waters attacks, so its barrier is probably higher than in a bath. Water's own path also runs in such a bath, so a barrier above water's doesn't mean that this etchant slows the step. In our own tests, three new searches in place of the one, with an earlier and less thorough way of following them up, moved 102 barriers by 4 kJ/mol (6%) on average, 13 of them by over 10, and by at most 26. Converging and vibrating the structures again in a triple-zeta basis on every atom moved 21 smaller cases' barriers by 1.2 kJ/mol (1.4%) on average, and by at most 4. The forces leave out the grid's response. Adding it, on a finer grid, moved 34 structures' free energies by 0.3 kJ/mol on average (0.4% of a typical barrier), and by at most 3.", "separate_reactants": {"about": "The zero of every level is the cluster alone at 1 mol/L, and the etchant together with its waters at 1 mol/L, each in the continuum.", "cluster": {"centre": "Si3", "centre's_charge": 1.85, "centre's_neighbours": [{"atoms": "Si3–O6", "group": "O(Si), which leaves", "length_ang": 1.632, "bond_order": 0.72, "charge": -1.02, "hydrogen_bonds_accepted": 0}, {"atoms": "Si3–C2", "group": "CH(C)", "length_ang": 1.841, "bond_order": 0.78, "charge": -0.62, "angle_from_the_leaving_atom": 110}, {"atoms": "Si3–O4", "group": "OH", "length_ang": 1.647, "bond_order": 0.74, "charge": -0.91, "hydrogen_bonds_accepted": 0, "angle_from_the_leaving_atom": 108}, {"atoms": "Si3–O5", "group": "OH", "length_ang": 1.642, "bond_order": 0.76, "charge": -0.91, "hydrogen_bonds_accepted": 0, "angle_from_the_leaving_atom": 112}], "highest_filled_eV": -10.318, "lowest_empty_eV": 0.797}, "etchant_with_its_waters": {"molecules": "H₃O⁺ + 3 H₂O", "highest_filled_eV": -12.24, "imaginary_modes_counted_as_real_per_cm": ["30i"]}}, "mechanism": "associative: the centre takes a new group, and the bond breaks afterwards", "lowest_path_found": [{"point": "the reactants' complex", "molecules": "Si₂C₂H₈O₃ + H₃O⁺ + 3 H₂O", "energy_without_thermal_terms_by_ωB97M-V_kJ_per_mol": -37.6, "centre": "Si3", "centre's_charge": 1.83, "centre's_neighbours": [{"atoms": "Si3–O6", "group": "O(Si), which leaves", "length_ang": 1.623, "bond_order": 0.75, "charge": -1.01, "hydrogen_bonds_accepted": 0}, {"atoms": "Si3–C2", "group": "CH(C)", "length_ang": 1.837, "bond_order": 0.79, "charge": -0.62, "angle_from_the_leaving_atom": 110}, {"atoms": "Si3–O4", "group": "OH", "length_ang": 1.64, "bond_order": 0.75, "charge": -0.9, "hydrogen_bonds_accepted": 1, "angle_from_the_leaving_atom": 107}, {"atoms": "Si3–O5", "group": "OH", "length_ang": 1.667, "bond_order": 0.69, "charge": -0.86, "hydrogen_bonds_accepted": 1, "angle_from_the_leaving_atom": 110}]}, {"point": "saddle 1", "what": "Between the two ends of its descents, Si3–O8 forms, H20 moves from O9 to O6 and H23 moves from O11 to O9.", "unstable_mode_per_cm": "475i", "that_mode_mostly_changes": ["O9–H20", "O6–H20"], "free_energy_at_25_C_kJ_per_mol": {"ωB97M-V": 86.3, "PBE0-D3(BJ)": 86.8, "r²SCAN-D4": 81.9, "LC-ωPBE-D3(BJ)": 86.3, "ωB97M-V in C-PCM": 87.3}, "energy_without_thermal_terms_by_ωB97M-V_kJ_per_mol": 19.2, "centre": "Si3", "centre's_charge": 1.76, "centre's_neighbours": [{"atoms": "Si3–O6", "group": "OH(Si), which leaves", "length_ang": 1.827, "bond_order": 0.46, "charge": -0.89, "hydrogen_bonds_accepted": 0}, {"atoms": "Si3–C2", "group": "CH(C)", "length_ang": 1.858, "bond_order": 0.78, "charge": -0.61, "angle_from_the_leaving_atom": 96}, {"atoms": "Si3–O4", "group": "OH", "length_ang": 1.658, "bond_order": 0.74, "charge": -0.88, "hydrogen_bonds_accepted": 0, "angle_from_the_leaving_atom": 88}, {"atoms": "Si3–O5", "group": "OH", "length_ang": 1.669, "bond_order": 0.72, "charge": -0.89, "hydrogen_bonds_accepted": 1, "angle_from_the_leaving_atom": 93}, {"atoms": "Si3–O8", "group": "OH₂", "length_ang": 1.963, "bond_order": 0.37, "charge": -0.7, "hydrogen_bonds_accepted": 0, "angle_from_the_leaving_atom": 176}], "other_changing_bonds": [{"atoms": "O6–H20", "length_ang": 1.169, "bond_order": 0.45}, {"atoms": "O9–H20", "length_ang": 1.257, "bond_order": 0.38}, {"atoms": "O11–H23", "length_ang": 1.648, "bond_order": 0.14}]}, {"point": "intermediate 1", "what": "an adduct", "molecules": "Si₂C₂H₁₁O₄⁺ + 3 H₂O", "free_energy_at_25_C_kJ_per_mol": {"ωB97M-V": 81.5, "PBE0-D3(BJ)": 84.7, "r²SCAN-D4": 81.5, "LC-ωPBE-D3(BJ)": 83.6, "ωB97M-V in C-PCM": 80.5}, "energy_without_thermal_terms_by_ωB97M-V_kJ_per_mol": 13.3, "centre": "Si3", "centre's_charge": 1.77, "centre's_neighbours": [{"atoms": "Si3–O6", "group": "OH(Si), which leaves", "length_ang": 1.871, "bond_order": 0.41, "charge": -0.84, "hydrogen_bonds_accepted": 0}, {"atoms": "Si3–C2", "group": "CH(C)", "length_ang": 1.857, "bond_order": 0.77, "charge": -0.61, "angle_from_the_leaving_atom": 94}, {"atoms": "Si3–O4", "group": "OH", "length_ang": 1.658, "bond_order": 0.73, "charge": -0.89, "hydrogen_bonds_accepted": 0, "angle_from_the_leaving_atom": 86}, {"atoms": "Si3–O5", "group": "OH", "length_ang": 1.644, "bond_order": 0.77, "charge": -0.92, "hydrogen_bonds_accepted": 0, "angle_from_the_leaving_atom": 95}, {"atoms": "Si3–O8", "group": "OH₂", "length_ang": 1.946, "bond_order": 0.37, "charge": -0.7, "hydrogen_bonds_accepted": 0, "angle_from_the_leaving_atom": 173}]}, {"point": "saddle 2", "what": "Between the two ends of its descents, Si3–O6 breaks and H27 moves from O11 to O9.", "unstable_mode_per_cm": "496i", "that_mode_mostly_changes": ["O11–H27", "O9–H27"], "free_energy_at_25_C_kJ_per_mol": {"ωB97M-V": 88.3, "PBE0-D3(BJ)": 87.2, "r²SCAN-D4": 82.1, "LC-ωPBE-D3(BJ)": 88.6, "ωB97M-V in C-PCM": 87.4}, "energy_without_thermal_terms_by_ωB97M-V_kJ_per_mol": 24.1, "centre": "Si3", "centre's_charge": 1.78, "centre's_neighbours": [{"atoms": "Si3–O6", "group": "OH(Si), which leaves", "length_ang": 2.045, "bond_order": 0.3, "charge": -0.85, "hydrogen_bonds_accepted": 0}, {"atoms": "Si3–C2", "group": "CH(C)", "length_ang": 1.857, "bond_order": 0.77, "charge": -0.61, "angle_from_the_leaving_atom": 87}, {"atoms": "Si3–O4", "group": "OH", "length_ang": 1.668, "bond_order": 0.71, "charge": -0.87, "hydrogen_bonds_accepted": 1, "angle_from_the_leaving_atom": 86}, {"atoms": "Si3–O5", "group": "OH", "length_ang": 1.658, "bond_order": 0.74, "charge": -0.89, "hydrogen_bonds_accepted": 0, "angle_from_the_leaving_atom": 82}, {"atoms": "Si3–O11", "group": "OH", "length_ang": 1.783, "bond_order": 0.52, "charge": -0.78, "hydrogen_bonds_accepted": 1, "angle_from_the_leaving_atom": 174}], "other_changing_bonds": [{"atoms": "O9–H27", "length_ang": 1.19, "bond_order": 0.43}, {"atoms": "O11–H27", "length_ang": 1.224, "bond_order": 0.4}], "other_imaginary_modes_counted_as_real_per_cm": ["119i"]}, {"point": "the products' complex", "molecules": "SiC₂H₆O₃ + SiH₄O + H₃O⁺ + 2 H₂O", "energy_without_thermal_terms_by_ωB97M-V_kJ_per_mol": -19.8, "centre": "Si3", "centre's_charge": 1.85, "centre's_neighbours": [{"atoms": "Si3–O6", "group": "OH(Si), which leaves", "length_ang": 3.772, "bond_order": 0, "charge": -0.88, "hydrogen_bonds_accepted": 1}, {"atoms": "Si3–C2", "group": "CH(C)", "length_ang": 1.837, "bond_order": 0.79, "charge": -0.63}, {"atoms": "Si3–O4", "group": "OH", "length_ang": 1.647, "bond_order": 0.73, "charge": -0.88, "hydrogen_bonds_accepted": 1}, {"atoms": "Si3–O5", "group": "OH", "length_ang": 1.647, "bond_order": 0.73, "charge": -0.87, "hydrogen_bonds_accepted": 1}, {"atoms": "Si3–O11", "group": "OH", "length_ang": 1.648, "bond_order": 0.72, "charge": -0.87, "hydrogen_bonds_accepted": 1}]}], "barrier": {"range_over_the_methods_kJ_per_mol": 6.5, "that_range_as_percent_of_ωB97M-V's_barrier": 7, "by_ωB97M-V_it_runs": "from the separate reactants to saddle 2", "its_parts_by_ωB97M-V_kJ_per_mol": {"energy_in_a_vacuum": -24.8, "the_continuum": 48.8, "zero_point_energy": 5.0, "thermal_enthalpy": -5.0, "minus_T_times_entropy": 64.2}, "the_same_rise_by_the_structures'_B3LYP-D4_kJ_per_mol": 98.7}, "rates": [{"celsius": 25, "barrier_by_ωB97M-V_kJ_per_mol": 88.3, "log10_of_the_rate_per_second_with_1_mol_per_L_of_etchant": {"ωB97M-V": -2.7, "PBE0-D3(BJ)": -2.5, "r²SCAN-D4": -1.6, "LC-ωPBE-D3(BJ)": -2.7, "ωB97M-V in C-PCM": -2.5}, "log10_of_the_dilute_rate_constant_from_the_separate_reactants_by_ωB97M-V_L_per_mol_s": -2.7}, {"celsius": 80, "barrier_by_ωB97M-V_kJ_per_mol": 99.7, "log10_of_the_rate_per_second_with_1_mol_per_L_of_etchant": {"ωB97M-V": -1.9, "PBE0-D3(BJ)": -1.7, "r²SCAN-D4": -1.0, "LC-ωPBE-D3(BJ)": -1.9, "ωB97M-V in C-PCM": -1.8}}, {"celsius": 160, "barrier_by_ωB97M-V_kJ_per_mol": 116.0, "log10_of_the_rate_per_second_with_1_mol_per_L_of_etchant": {"ωB97M-V": -1.0, "PBE0-D3(BJ)": -0.9, "r²SCAN-D4": -0.3, "LC-ωPBE-D3(BJ)": -1.1, "ωB97M-V in C-PCM": -0.9}}], "another_path": {"mechanism": "direct: no adduct of the new group was found to lie on the path", "points": ["the reactants' complex", {"point": "saddle 3", "what": "Between the two ends of its descents, Si3–O11 forms, Si3–O6 breaks, H25 moves from O8 to O10, H26 moves from O10 to O6 and H27 moves from O11 to O9.", "unstable_mode_per_cm": "139i", "that_mode_mostly_changes": ["Si3–O6"], "free_energy_at_25_C_kJ_per_mol": {"ωB97M-V": 100.3, "PBE0-D3(BJ)": 101.0, "r²SCAN-D4": 98.8, "LC-ωPBE-D3(BJ)": 102.3, "ωB97M-V in C-PCM": 102.9}, "energy_without_thermal_terms_by_ωB97M-V_kJ_per_mol": 37.9, "centre": "Si3", "centre's_charge": 1.8, "centre's_neighbours": [{"atoms": "Si3–O6", "group": "OH(Si), which leaves", "length_ang": 2.348, "bond_order": 0.19, "charge": -0.88, "hydrogen_bonds_accepted": 0}, {"atoms": "Si3–C2", "group": "CH(C)", "length_ang": 1.839, "bond_order": 0.8, "charge": -0.62, "angle_from_the_leaving_atom": 83}, {"atoms": "Si3–O4", "group": "OH", "length_ang": 1.635, "bond_order": 0.79, "charge": -0.89, "hydrogen_bonds_accepted": 0, "angle_from_the_leaving_atom": 82}, {"atoms": "Si3–O5", "group": "OH", "length_ang": 1.649, "bond_order": 0.73, "charge": -0.87, "hydrogen_bonds_accepted": 1, "angle_from_the_leaving_atom": 83}, {"atoms": "Si3–O11", "group": "OH₂", "length_ang": 1.773, "bond_order": 0.51, "charge": -0.71, "hydrogen_bonds_accepted": 0, "angle_from_the_leaving_atom": 176}], "other_changing_bonds": [{"atoms": "O9–H27", "length_ang": 1.398, "bond_order": 0.26}, {"atoms": "O11–H27", "length_ang": 1.072, "bond_order": 0.56}]}, "the products' complex"], "barrier_at_25_C_kJ_per_mol": {"ωB97M-V": 100.3, "PBE0-D3(BJ)": 101.0, "r²SCAN-D4": 98.8, "LC-ωPBE-D3(BJ)": 102.3, "ωB97M-V in C-PCM": 102.9}}, "net_reaction": {"about": "That bond's reaction with the neutral reagent, between separate molecules in the continuum with no explicit water, each at 1 mol/L but for water, which is pure. Against eight measured equilibria, ωB97M-V's net reactions are 28 kJ/mol (109%) too favourable for the four in which HF replaces a borate's OH, and 6 (47%) off on average for the rest.", "smiles": "C=C[Si](O)(O)O[SiH3] + O >> C=C[Si](O)(O)O + O[SiH3]", "free_energy_at_25_C_kJ_per_mol": {"ωB97M-V": 5.2, "PBE0-D3(BJ)": 5.9, "r²SCAN-D4": 4.4, "LC-ωPBE-D3(BJ)": 7.7, "CCSD(T)": 7.3, "ωB97M-V in C-PCM": 6.1}, "energy_without_thermal_terms_by_ωB97M-V_kJ_per_mol": 19.0}, "other_saddles_or_held_points": {"about": "These are the structures' own B3LYP-D4 energies, with no thermal terms, above the reactants' complex. None is on the paths above.", "list": [{"between": ["the reactants' complex", "an adduct"], "is_a_saddle": true, "energy_kJ_per_mol": 58.9, "changing_bonds_ang": ["Si–O 2.28"]}, {"between": ["intermediate 1", "an adduct"], "is_a_saddle": true, "energy_kJ_per_mol": 80.2, "changing_bonds_ang": ["O–H 1.18", "O–H 1.24"]}, {"between": ["the products' complex", "an adduct"], "is_a_saddle": true, "energy_kJ_per_mol": 82.4, "changing_bonds_ang": ["Si–O 2.16"]}, {"between": ["intermediate 1", "an adduct"], "is_a_saddle": true, "energy_kJ_per_mol": 83.4, "changing_bonds_ang": ["O–H 1.13", "O–H 1.30"]}]}, "starts_in_the_search": 8450, "doubts": ["Some of these results are doubtful; see the notes after them."], "series": ["Si(OH)₂R–OSiH₃, in which what changes is the group R on the centre", "Si(CH=CH₂)(OH)₂–OSiH₃ with each etchant"], "structures_ang": {"the separate cluster": ["C -1.118 0.999 1.695", "C -0.711 -0.279 1.630", "Si 0.383 -0.947 0.309", "O 1.824 -1.505 0.879", "O -0.372 -2.251 -0.342", "O 0.685 0.202 -0.809", "Si 0.195 1.122 -2.082", "H -1.760 1.365 2.504", "H -0.826 1.739 0.941", "H -1.037 -0.968 2.422", "H 2.472 -0.868 1.216", "H 0.104 -2.807 -0.979", "H 0.325 2.551 -1.716", "H 1.055 0.826 -3.252", "H -1.219 0.820 -2.415"], "the reactants' complex": ["C 0.177 0.404 3.918", "C -0.139 0.831 2.685", "Si 0.059 -0.182 1.165", "O 1.033 0.492 0.032", "O -1.401 -0.374 0.383", "O 0.695 -1.629 1.531", "Si 0.951 -3.210 1.139", "O 1.130 -0.966 -2.341", "O -1.386 -0.494 -2.247", "O 0.324 2.894 -1.003", "O -1.503 1.966 -2.845", "H 0.047 1.037 4.803", "H 0.579 -0.600 4.095", "H -0.539 1.848 2.570", "H 0.806 1.391 -0.323", "H -2.176 -0.684 0.878", "H 1.535 -3.303 -0.221", "H 1.888 -3.778 2.134", "H -0.336 -3.946 1.176", "H 1.303 -0.491 -1.495", "H 1.378 -1.890 -2.171", "H -1.504 -0.486 -1.246", "H -1.455 0.502 -2.544", "H -0.401 -0.763 -2.382", "H -0.092 3.475 -0.345", "H 1.071 3.407 -1.353", "H -0.836 2.383 -2.246", "H -1.207 2.163 -3.748"], "saddle 1": ["C -0.498 -0.023 2.187", "C 0.278 0.558 1.259", "Si 0.549 -0.064 -0.471", "O 1.436 -1.430 -0.778", "O 0.055 0.899 -1.742", "O -0.959 -1.093 -0.544", "Si -1.073 -2.762 -0.771", "O 2.172 1.040 -0.519", "O -3.006 0.169 -0.230", "O 3.946 0.579 1.334", "O -2.085 2.592 -0.753", "H -1.073 -0.932 1.985", "H -0.588 0.388 3.199", "H 0.820 1.465 1.555", "H 2.400 -1.358 -0.826", "H -0.645 0.519 -2.294", "H -2.526 -3.037 -0.702", "H -0.550 -3.142 -2.099", "H -0.369 -3.477 0.312", "H -1.960 -0.507 -0.399", "H 2.874 0.877 0.193", "H 2.627 1.109 -1.375", "H -2.761 1.132 -0.395", "H -3.661 -0.068 -0.908", "H 4.040 1.327 1.947", "H 3.654 -0.161 1.891", "H -1.219 2.289 -1.094", "H -1.876 3.113 0.039"], "intermediate 1": ["C 0.237 -0.445 2.434", "C 0.739 0.368 1.491", "Si 0.619 0.110 -0.344", "O 1.200 -1.279 -1.039", "O 0.044 1.349 -1.260", "O -1.021 -0.786 -0.259", "Si -1.419 -2.281 -0.960", "O 2.371 0.909 -0.620", "O -2.899 0.541 0.714", "O 4.238 0.025 0.954", "O -2.659 1.918 -1.614", "H -0.334 -1.345 2.182", "H 0.380 -0.247 3.502", "H 1.307 1.246 1.828", "H 2.074 -1.258 -1.453", "H -0.923 1.455 -1.401", "H -2.865 -2.425 -0.679", "H -1.184 -2.235 -2.416", "H -0.660 -3.363 -0.308", "H -1.802 -0.256 0.213", "H 2.394 1.880 -0.618", "H 3.121 0.581 -0.019", "H -2.618 1.055 1.488", "H -2.974 1.187 -0.031", "H 3.822 -0.366 1.740", "H 4.750 -0.698 0.557", "H -3.131 1.492 -2.348", "H -2.809 2.869 -1.733"], "saddle 2": ["C -0.619 -2.363 -0.668", "C -0.282 -1.155 -1.146", "Si -0.677 0.449 -0.298", "O 0.028 0.793 1.173", "O -1.371 1.661 -1.191", "O 1.024 1.207 -1.144", "Si 1.146 2.548 -2.158", "O 0.256 -1.170 3.106", "O -2.296 -1.189 2.656", "O 3.086 -0.280 -0.682", "O -2.174 -0.040 0.536", "H -0.335 -3.288 -1.184", "H -1.186 -2.485 0.261", "H 0.295 -1.116 -2.079", "H 0.871 1.267 1.127", "H -2.298 1.869 -1.004", "H 2.594 2.676 -2.451", "H 0.665 3.754 -1.455", "H 0.401 2.322 -3.413", "H -1.328 -1.272 2.952", "H 0.707 -1.960 2.767", "H 0.347 -0.490 2.398", "H 3.226 -0.942 -1.378", "H -2.750 -0.638 3.316", "H 3.921 0.213 -0.633", "H 1.858 0.644 -0.996", "H -2.245 -0.605 1.620", "H -2.868 -0.410 -0.032"], "the products' complex": ["C -1.801 -1.512 3.366", "C -0.663 -1.813 2.718", "Si -0.199 -1.108 1.087", "O 0.124 -2.262 -0.041", "O 1.149 -0.162 1.152", "O -0.723 1.920 -1.101", "Si -0.326 3.343 -0.326", "O 0.873 0.578 -2.665", "O 2.793 0.221 -1.029", "O -0.111 -1.774 -2.742", "O -1.389 -0.160 0.452", "H -2.534 -0.810 2.953", "H -2.049 -1.955 4.337", "H 0.033 -2.524 3.185", "H 0.716 -3.002 0.168", "H 1.204 0.551 1.809", "H 0.334 4.188 -1.344", "H -1.549 4.009 0.186", "H 0.595 3.076 0.806", "H 1.698 0.458 -2.052", "H 0.231 1.146 -2.127", "H 0.442 -0.358 -2.746", "H 3.348 1.006 -0.899", "H 2.291 0.107 -0.187", "H -0.095 -2.033 -1.790", "H -1.044 -1.808 -3.006", "H -1.054 1.171 -0.539", "H -2.297 -0.492 0.376"], "saddle 3": ["C -1.241 1.732 2.004", "C -0.342 0.840 1.560", "Si -0.585 -0.200 0.062", "O -1.112 0.374 -1.375", "O 0.332 -1.567 -0.041", "O 1.416 0.826 -0.614", "Si 2.008 2.334 -0.212", "O 1.169 -2.643 -2.482", "O -2.963 -1.285 2.791", "O 2.649 -0.372 -2.578", "O -2.160 -0.892 0.489", "H -1.053 2.344 2.894", "H -2.199 1.895 1.499", "H 0.602 0.726 2.106", "H -0.461 0.843 -1.919", "H 0.044 -2.332 0.481", "H 3.095 2.662 -1.165", "H 2.535 2.320 1.172", "H 0.921 3.334 -0.316", "H -2.639 -2.125 3.159", "H 0.784 -2.331 -1.633", "H 0.421 -2.681 -3.099", "H 2.534 0.117 -3.407", "H -2.593 -0.593 3.366", "H 2.143 -1.217 -2.694", "H 1.888 0.349 -1.374", "H -2.495 -1.082 1.489", "H -2.698 -1.375 -0.163"]}, "notes_on_the_results": {"doubts": ["For saddle 2: a further imaginary mode of 119i cm⁻¹ remained, though it was pushed along that mode and relaxed again."]}, "run_times": ["search by a learned potential (OrbMol-v2) plus a model of solvation (28 atoms): 984 s on 32 vCPUs (AMD EPYC).", "convergence of saddles, with the descents to their ends, by B3LYP-D4 in C-PCM water, in PySCF, 12 runs (28 atoms): 103 to 1,663 s each on 8 vCPUs (AMD EPYC, Intel Xeon).", "relaxation of the lowest candidates by B3LYP-D4 in C-PCM water, in PySCF, 3 runs (28 atoms): 360 to 410 s each on 8 vCPUs (AMD EPYC, Intel Xeon).", "vibrations by B3LYP-D4 in C-PCM water, in PySCF, 7 runs (15 to 28 atoms): 150 to 979 s each on 16 vCPUs (AMD EPYC, Intel Xeon).", "def2-TZVPD single points in PySCF, in four functionals in SMD water, and in ωB97M-V also in C-PCM and a vacuum, 13 runs (3 to 28 atoms): 18 to 1,141 s each on 4 vCPUs (AMD EPYC).", "search by a learned potential (OrbMol-v2) plus a model of solvation, 3 runs (12 to 15 atoms): 78 to 310 s each on 16 vCPUs (AMD EPYC).", "relaxation of the lowest candidates by B3LYP-D4 in C-PCM water, in PySCF, 5 runs (3 to 15 atoms): 17 to 187 s each on 4 vCPUs (AMD EPYC).", "vibrations by B3LYP-D4 in C-PCM water, in PySCF, 4 runs (3 to 13 atoms): 7 to 197 s each on 4 vCPUs (AMD EPYC, Intel Xeon).", "search by a learned potential (OrbMol-v2) plus a model of solvation, 2 runs (3 to 6 atoms): 10 to 18 s each on 4 vCPUs (AMD EPYC)."]}